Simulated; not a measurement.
{"formula": "Na2CaNpF8", "space_group": "I-4m2", "property": "relaxed structure and formation energy", "method": {"name": "r²SCAN", "program": "dft", "known_error": "On compounds of Pa to Cm in our tests, with or without rVV10, it missed over 50 measured formation enthalpies by 0.07 to 0.08 eV per atom and 147 volumes by 2.2% on average."}, "notes": ["A learned potential took the relaxation's first steps, and DFT finished it. No distortion of lower symmetry was looked for, except any that an order of spins or orbitals brings, so the crystal may be unstable against one.", "The values with spin–orbit coupling rest on a further run, with no atom moved and the spins started along c. All the others leave it out. With Pa to Cm we haven't tested the coupling's effect on the formation energy against measurement, and it can differ much between functionals and between programs.", "The hull is built from a list of measured and predicted phases of these elements, in the same method. Most of those were relaxed by a learned potential and then loosely by DFT, which in a few left the potential's cell as it was.", "In our tests the cohesive energies of Th to Cm missed by up to 1 eV per atom.", "A label such as Na1 counts that element's sites, in the structure's order.", "The formation energy is relative to bcc Na, fcc Ca, α-Np and F₂ molecules.", "Our list of phases has no other structure of this formula, so none was compared.", "A partly filled 5f shell has several states in r²SCAN, and a calculation can end in one that is up to 0.1 eV per atom above the lowest, with another gap and another ranking of the magnetic orders.", "The moments on neptunium are the spins alone, without the orbital moment, which opposes the spin and is usually as large or larger. The real moments on neptunium, and their order, may be quite different, or they may vanish.", "Neptunium has no stable isotope, so this crystal is radioactive.", "With spin–orbit coupling a gap in r²SCAN is usually too narrow, so it needn't be nearer the real one than the gap without.", "r²SCAN can choose the wrong magnetic order, or give one to a crystal that really has none."], "caution": "Some of these results are doubtful; see the notes after them.", "values": {"formation_energy_eV_per_atom": -3.773, "energy_above_hull_meV_per_atom": 0, "cohesive_energy_eV_per_atom": 5.08, "band_gap_eV": 1.76, "gap_is_direct": false, "least_direct_gap_eV": 1.78, "density_g_per_cm3": 4.89, "volume_Å3_per_atom": 13.44, "magnetic_order": "ferromagnetic", "kind_of_order_is_decided_in_this_method": false, "net_moment_μB_per_formula_unit": 3.0, "formation_energy_with_spin_orbit_eV_per_atom": -3.772, "band_gap_with_spin_orbit_eV": 1.54, "dimensions_of_bonding": 3, "is_polar": false, "nearest_neighbours_Å": {"Np–F": 2.27, "Ca–F": 2.35, "Na–F": 2.4}, "neighbours": {"Na1": "8 F at 2.40 Å [NaF₈ cube]", "Na2": "8 F at 2.41 Å [NaF₈ cube]", "Ca": "8 F at 2.35 Å [CaF₈ cube]", "Np": "8 F at 2.27 Å [NpF₈ cube]", "F": "1 Np at 2.27 Å, 1 Ca at 2.35 Å and 2 Na at 2.40 and 2.41 Å"}, "shortest_distances_of_other_pairs_Å": {"Na–Na": 3.85, "Na–Ca": 3.85, "Na–Np": 3.85, "Ca–Np": 3.85}, "lowest_mixture_of_other_formulas": [{"formula": "Na2NpF6", "space_group": "Immm", "share_of_atoms": 0.75, "formation_energy_eV_per_atom": -3.605, "structure_is_from": "our own calculations"}, {"formula": "CaF2", "space_group": "Fm-3m", "share_of_atoms": 0.25, "formation_energy_eV_per_atom": -4.245, "structure_is_from": "the Materials Project"}], "energy_above_that_mixture_meV_per_atom": -8}, "structure": {"cell": {"a": 5.452, "c": 10.851}, "sites": [["Na", "2a", 0, 0, 0], ["Na", "2c", 0, 0.5, 0.25], ["Ca", "2b", 0, 0, 0.5], ["Np", "2d", 0, 0.5, 0.75], ["F", "16j", 0.2355, 0.2566, 0.6281]], "relaxed_in": "r²SCAN", "before_relaxation": {"source": "a calculated one from the Alexandria database", "space_group": "I-4m2", "cell": {"a": 5.536, "c": 10.973}, "sites": [["Na", "2a", 0, 0, 0], ["Na", "2c", 0, 0.5, 0.25], ["Ca", "2b", 0, 0, 0.5], ["Np", "2d", 0, 0.5, 0.75], ["F", "16j", 0.2328, 0.2581, 0.6286]]}}, "notes_on_the_results": {"notes": ["Another state ties with parallel spins, which are shown by convention.", "The lowest orders that were compared lie within 1 meV per magnetic atom of each other, so in this method the crystal would order only below about 10 K, if at all, unless other pairs of spins couple more strongly.", "Through its 8 F, each Na shares edges with 4 Na, 4 Ca and 4 Np. Through its 8 F, Ca shares edges with 8 Na and 4 Np. Through its 8 F, Np shares edges with 8 Na and 4 Ca.", "The relaxed crystal is itself among the listed phases, one from Alexandria.", "The magnetic order is undecided, since the lowest states are too close to rank with confidence.", "The band gap is indirect, from the zone-boundary point k = (0.5, 0.5, 0) to the zone-boundary point k = (0.5, 0, 0.5). Both edges of the gap belong to the majority spin. The least direct gap within one spin lies at the zone-boundary point k = (0.5, 0, 0.5). r²SCAN puts the filled 5f levels of neptunium too high and the empty ones too low, so the real gap may be much wider than r²SCAN's, as it was by 1.5 to 2 eV in our tests of three dioxides. Here k is in the reciprocal axes of the conventional cell."]}, "run_times": {"relaxation_and_ground_state": ["The learned potential PET-OMat, first guess at the structure, which DFT may not use (12 atoms): 9 s on 4 vCPUs (AMD EPYC).", "r²SCAN single point, 10 runs: from 9 s (12 atoms, 36 k-points, spin-polarised, light settings) to 82 s (24 atoms, 32 k-points, spin-polarised, light settings) on 4 vCPUs, summing to 4.6 min.", "r²SCAN single point (24 atoms, 128 k-points, spin-polarised): 38 s on 16 vCPUs (Intel Xeon).", "r²SCAN relaxation (12 atoms, 75 k-points, spin-polarised, 5 steps): 1.9 min on 4 vCPUs (Intel Xeon).", "r²SCAN single point with band energies, 2 runs (12 atoms, 256 k-points, spin-polarised): 18 s (bands at 62 k-points) and 28 s (bands at 42 k-points) on 16 vCPUs (Intel Xeon).", "r²SCAN single point with band energies (12 atoms, 36 k-points, bands at 11 k-points, spin-polarised): 38 s on 4 vCPUs (Intel Xeon).", "r²SCAN+SOC single point with band energies (12 atoms, 36 k-points, bands at 11 k-points): 52 s on 4 vCPUs (AMD EPYC).", "r²SCAN+SOC single point with band energies (12 atoms, 36 k-points, with a search for the band edges over many further k-points): 97 s on 16 vCPUs (Intel Xeon).", "Together these used 81 vCPU-minutes."]}}